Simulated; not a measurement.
{"formula": "AgUBr5", "space_group": "C2/c", "property": "band gap", "method": {"name": "HSE06, without phonons or spin–orbit coupling", "program": "dft", "known_error": "We have no test on such magnets, and in our tests on four magnetic dioxides of actinides HSE06 missed the measured gap by 0.3 eV on average."}, "notes": ["HSE06's band edges were sought on its k-mesh, at points where the ground state's bands lie at or near their edges, and where its own levels pointed to a narrower gap. So a place that symmetry doesn't fix is usually taken from those bands, and is only rough.", "Spin–orbit coupling, which is left out, splits a partly filled f shell, and may change this gap markedly.", "Coordinates of k are in the reciprocal axes of the conventional cell.", "The remaining notes are on the crystal's structure and ground state.", "A partly filled 5f shell has several states in r²SCAN, and a calculation can end in one that is up to 0.1 eV per atom above the lowest, with another gap and another ranking of the magnetic orders.", "The ground state's moments on uranium are the spins alone, without the orbital moments that spin–orbit coupling brings. The real moments on uranium, and their order, may be quite different, or they may vanish.", "r²SCAN puts the filled 5f levels of uranium too high and the empty ones too low, so the real gap may be much wider than r²SCAN's, as it was by 1.5 to 2 eV in our tests of three dioxides.", "r²SCAN+rVV10 can choose the wrong magnetic order, or give one to a crystal that really has none."], "caution": "The crystal's structure or ground state is in some doubt; see the notes after the results.", "structure": {"cell": {"a": 13.28, "b": 6.806, "c": 10.587, "beta": 109.48}, "sites": [["Ag", "4e", 0, 0.3839, 0.25], ["U", "4a", 0, 0, 0], ["Br", "4e", 0, 0.8145, 0.25], ["Br", "8f", 0.12, 0.3311, 0.4912], ["Br", "8f", 0.1828, 0.1789, 0.1477]], "relaxed_in": "r²SCAN+rVV10", "starting_structure": "a calculated one from the Alexandria database"}, "values": {"band_gap_eV": 3.01, "gap_type": "direct", "valence_top_at": "near k = (0.33, 0.33, 0)", "conduction_bottom_at": "near k = (0.33, 0.33, 0)", "least_direct_gap_eV": 3.01, "band_gap_with_spin_orbit_eV": null}, "ground_state": {"method": "r²SCAN+rVV10", "program": "dft", "energy_above_hull_meV_per_atom": 52, "band_gap_eV": 1.12, "band_gap_with_spin_orbit_eV": 0.93, "magnetic_order": "ferromagnetic", "kind_of_order_is_decided_in_this_method": false}, "notes_on_the_results": {"notes": ["Both edges belong to the majority spin.", "HSE06 with spin–orbit coupling isn't set up here for magnets. The change that the coupling makes in r²SCAN+rVV10 would leave a gap of 2.82 eV, but what it does to this partly filled shell there needn't hold in HSE06.", "The remaining notes are on the crystal's structure and ground state.", "The crystal's relaxation moved far from the starting structure.", "The magnetic order is undecided, since the lowest states are too close to rank with confidence."]}, "run_times": {"this_property": ["HSE06 single point with band energies, 2 runs (14 atoms, 18 k-points, bands at 6 k-points, spin-polarised): 9.6 to 11 min each on 16 vCPUs (Intel Xeon).", "PBEsol+U single point, 2 runs (14 atoms, 9 k-points, spin-polarised): 17 s to 2.3 min each on 4 vCPUs (Intel Xeon).", "PBEsol+U search for the lowest filling of the orbitals (14 atoms, 9 k-points, spin-polarised, light settings): 3.4 min on 4 vCPUs (Intel Xeon).", "Together these used 5.9 vCPU-hours."]}}